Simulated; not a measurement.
{"series": "on Si(100)-(2×1), with one H on each dimer atom: SbL₃ binds at Si–H and loses L as HL", "what_changes": "the ligand L", "about": "These values are gathered from the members' own records, and the series may have further members that aren't given here. A pair of members is compared in the methods that have both. The methods disagree on it if two put it in opposite orders, each by more than any stated margin, and it's otherwise too close to tell if one is within that margin. Signs are counted likewise. A percentage is null where the mean size is within the margin. Agreement between methods doesn't show that they're right.", "quantities": [{"quantity": "the barrier from the lowest earlier minimum on the surface to the saddle, in eV", "methods_and_checks": [{"for": ["Cl"], "about": "Plane-wave PAW DFT on slabs in the DFT code, with no zero-point terms. A learned potential proposed the structures, r²SCAN+rVV10 converged them, and any other method is a single point on those. This sort of step hasn't been checked against measurements. Where 17 of our saddles' energies from the gas were set against experiments, mostly for small molecules on silicon and metals, r²SCAN+rVV10 was off by 0.38 eV on average (70% of their mean size), and too low in 16. On the same structures the error was 0.30 eV (55%) in rev-vdW-DF2, 0.28 eV (51%) in RPBE. RPBE has no dispersion term, so can put a state that dispersion binds, as it does a large adsorbed molecule, far too high. The methods' agreement is therefore also counted without it. A value “on a cluster” is a hybrid's on the slab, corrected to the named method on a cluster that is cut from it, and so isn't independent of that hybrid's."}, {"for": ["NMe₂", "OEt"], "about": "Plane-wave PAW DFT on slabs in the DFT code, with no zero-point terms. A learned potential proposed the structures, r²SCAN+rVV10 converged them, and any other method is a single point on those. This sort of step hasn't been checked against measurements. Where 17 of our saddles' energies from the gas were set against experiments, mostly for small molecules on silicon and metals, r²SCAN+rVV10 was off by 0.38 eV on average (70% of their mean size), and too low in 16. On the same structures the error was 0.30 eV (55%) in rev-vdW-DF2, 0.28 eV (51%) in RPBE. RPBE has no dispersion term, so can put a state that dispersion binds, as it does a large adsorbed molecule, far too high. The methods' agreement is therefore also counted without it."}], "members": [{"member": "Cl", "note": "Its value was withheld."}, {"member": "NMe₂", "note": "Its own record lists a doubt.", "r²SCAN+rVV10": 0.5, "HSE06-D3(BJ)": 0.54, "rev-vdW-DF2": 0.45, "RPBE": 0.56, "ωB97M-V": 0.77}, {"member": "OEt", "note": "Its own record lists a doubt.", "r²SCAN+rVV10": 0.91, "HSE06-D3(BJ)": 0.84, "rev-vdW-DF2": 0.8, "RPBE": 0.89, "ωB97M-V": 1.11}], "agreement": {"margin": 0.03, "all methods but RPBE": {"on_each_member's_sign": {"agree": 2, "disagree": 0}, "on_each_pair's_order": {"agree": 1, "disagree": 0}}, "all methods": {"on_each_member's_sign": {"agree": 2, "disagree": 0}, "on_each_pair's_order": {"agree": 1, "disagree": 0}}, "HSE06-D3(BJ) against r²SCAN+rVV10": {"on_each_member's_sign": {"agree": 2, "disagree": 0}, "on_each_pair's_order": {"agree": 1, "disagree": 0}, "mean_difference": -0.015, "mean_absolute_difference_as_percent_of_the_mean_size": 7.8, "mean_absolute_difference_in_changes_between_members_as_percent_of_their_mean_size": 26.8}, "rev-vdW-DF2 against r²SCAN+rVV10": {"on_each_member's_sign": {"agree": 2, "disagree": 0}, "on_each_pair's_order": {"agree": 1, "disagree": 0}, "mean_difference": -0.08, "mean_absolute_difference_as_percent_of_the_mean_size": 11.3, "mean_absolute_difference_in_changes_between_members_as_percent_of_their_mean_size": 14.6}, "ωB97M-V against r²SCAN+rVV10": {"on_each_member's_sign": {"agree": 2, "disagree": 0}, "on_each_pair's_order": {"agree": 1, "disagree": 0}, "mean_difference": 0.235, "mean_absolute_difference_as_percent_of_the_mean_size": 33.3, "mean_absolute_difference_in_changes_between_members_as_percent_of_their_mean_size": 17.1}, "RPBE against r²SCAN+rVV10": {"on_each_member's_sign": {"agree": 2, "disagree": 0}, "on_each_pair's_order": {"agree": 1, "disagree": 0}, "mean_difference": 0.02, "mean_absolute_difference_as_percent_of_the_mean_size": 5.7, "mean_absolute_difference_in_changes_between_members_as_percent_of_their_mean_size": 19.5}}}, {"quantity": "the largest rise on the whole way from the reactants to the products, any desorption included, in eV", "methods_and_checks": [{"for": ["Cl"], "about": "Plane-wave PAW DFT on slabs in the DFT code, with no zero-point terms. A learned potential proposed the structures, r²SCAN+rVV10 converged them, and any other method is a single point on those. This sort of step hasn't been checked against measurements. Where 17 of our saddles' energies from the gas were set against experiments, mostly for small molecules on silicon and metals, r²SCAN+rVV10 was off by 0.38 eV on average (70% of their mean size), and too low in 16. On the same structures the error was 0.30 eV (55%) in rev-vdW-DF2, 0.28 eV (51%) in RPBE. RPBE has no dispersion term, so can put a state that dispersion binds, as it does a large adsorbed molecule, far too high. The methods' agreement is therefore also counted without it. A value “on a cluster” is a hybrid's on the slab, corrected to the named method on a cluster that is cut from it, and so isn't independent of that hybrid's."}, {"for": ["NMe₂", "OEt"], "about": "Plane-wave PAW DFT on slabs in the DFT code, with no zero-point terms. A learned potential proposed the structures, r²SCAN+rVV10 converged them, and any other method is a single point on those. This sort of step hasn't been checked against measurements. Where 17 of our saddles' energies from the gas were set against experiments, mostly for small molecules on silicon and metals, r²SCAN+rVV10 was off by 0.38 eV on average (70% of their mean size), and too low in 16. On the same structures the error was 0.30 eV (55%) in rev-vdW-DF2, 0.28 eV (51%) in RPBE. RPBE has no dispersion term, so can put a state that dispersion binds, as it does a large adsorbed molecule, far too high. The methods' agreement is therefore also counted without it."}], "members": [{"member": "Cl", "note": "Its value was withheld."}, {"member": "NMe₂", "note": "Its own record lists a doubt.", "r²SCAN+rVV10": 0.5, "HSE06-D3(BJ)": 0.54, "rev-vdW-DF2": 0.45, "RPBE": 1.16, "ωB97M-V": 0.77}, {"member": "OEt", "note": "Its own record lists a doubt.", "r²SCAN+rVV10": 0.91, "HSE06-D3(BJ)": 0.84, "rev-vdW-DF2": 0.8, "RPBE": 1.43, "ωB97M-V": 1.11}], "agreement": {"margin": 0.03, "all methods but RPBE": {"on_each_member's_sign": {"agree": 2, "disagree": 0}, "on_each_pair's_order": {"agree": 1, "disagree": 0}}, "all methods": {"on_each_member's_sign": {"agree": 2, "disagree": 0}, "on_each_pair's_order": {"agree": 1, "disagree": 0}}, "HSE06-D3(BJ) against r²SCAN+rVV10": {"on_each_member's_sign": {"agree": 2, "disagree": 0}, "on_each_pair's_order": {"agree": 1, "disagree": 0}, "mean_difference": -0.015, "mean_absolute_difference_as_percent_of_the_mean_size": 7.8, "mean_absolute_difference_in_changes_between_members_as_percent_of_their_mean_size": 26.8}, "rev-vdW-DF2 against r²SCAN+rVV10": {"on_each_member's_sign": {"agree": 2, "disagree": 0}, "on_each_pair's_order": {"agree": 1, "disagree": 0}, "mean_difference": -0.08, "mean_absolute_difference_as_percent_of_the_mean_size": 11.3, "mean_absolute_difference_in_changes_between_members_as_percent_of_their_mean_size": 14.6}, "ωB97M-V against r²SCAN+rVV10": {"on_each_member's_sign": {"agree": 2, "disagree": 0}, "on_each_pair's_order": {"agree": 1, "disagree": 0}, "mean_difference": 0.235, "mean_absolute_difference_as_percent_of_the_mean_size": 33.3, "mean_absolute_difference_in_changes_between_members_as_percent_of_their_mean_size": 17.1}, "RPBE against r²SCAN+rVV10": {"on_each_member's_sign": {"agree": 2, "disagree": 0}, "on_each_pair's_order": {"agree": 1, "disagree": 0}, "mean_difference": 0.59, "mean_absolute_difference_as_percent_of_the_mean_size": 83.7, "mean_absolute_difference_in_changes_between_members_as_percent_of_their_mean_size": 34.1}}}, {"quantity": "the saddle's energy from the gas, in eV", "methods_and_checks": [{"for": ["Cl"], "about": "Plane-wave PAW DFT on slabs in the DFT code, with no zero-point terms. A learned potential proposed the structures, r²SCAN+rVV10 converged them, and any other method is a single point on those. This sort of step hasn't been checked against measurements. Where 17 of our saddles' energies from the gas were set against experiments, mostly for small molecules on silicon and metals, r²SCAN+rVV10 was off by 0.38 eV on average (70% of their mean size), and too low in 16. On the same structures the error was 0.30 eV (55%) in rev-vdW-DF2, 0.28 eV (51%) in RPBE. RPBE has no dispersion term, so can put a state that dispersion binds, as it does a large adsorbed molecule, far too high. The methods' agreement is therefore also counted without it. A value “on a cluster” is a hybrid's on the slab, corrected to the named method on a cluster that is cut from it, and so isn't independent of that hybrid's."}, {"for": ["NMe₂", "OEt"], "about": "Plane-wave PAW DFT on slabs in the DFT code, with no zero-point terms. A learned potential proposed the structures, r²SCAN+rVV10 converged them, and any other method is a single point on those. This sort of step hasn't been checked against measurements. Where 17 of our saddles' energies from the gas were set against experiments, mostly for small molecules on silicon and metals, r²SCAN+rVV10 was off by 0.38 eV on average (70% of their mean size), and too low in 16. On the same structures the error was 0.30 eV (55%) in rev-vdW-DF2, 0.28 eV (51%) in RPBE. RPBE has no dispersion term, so can put a state that dispersion binds, as it does a large adsorbed molecule, far too high. The methods' agreement is therefore also counted without it."}], "members": [{"member": "Cl", "note": "Its value was withheld."}, {"member": "NMe₂", "note": "Its own record lists a doubt.", "r²SCAN+rVV10": -0.11, "HSE06-D3(BJ)": -0.3, "rev-vdW-DF2": -0.13, "RPBE": 1.16, "ωB97M-V": -0.01}, {"member": "OEt", "note": "Its own record lists a doubt.", "r²SCAN+rVV10": 0.32, "HSE06-D3(BJ)": 0.02, "rev-vdW-DF2": 0.26, "RPBE": 1.43, "ωB97M-V": 0.39}], "agreement": {"margin": 0.03, "all methods but RPBE": {"on_each_member's_sign": {"agree": 0, "disagree": 0, "too_close_to_tell": 2}, "on_each_pair's_order": {"agree": 1, "disagree": 0}}, "all methods": {"on_each_member's_sign": {"agree": 0, "disagree": 1, "too_close_to_tell": 1}, "on_each_pair's_order": {"agree": 1, "disagree": 0}}, "HSE06-D3(BJ) against r²SCAN+rVV10": {"on_each_member's_sign": {"agree": 1, "disagree": 0, "too_close_to_tell": 1}, "on_each_pair's_order": {"agree": 1, "disagree": 0}, "mean_difference": -0.245, "mean_absolute_difference_as_percent_of_the_mean_size": 114.0, "mean_absolute_difference_in_changes_between_members_as_percent_of_their_mean_size": 25.6}, "rev-vdW-DF2 against r²SCAN+rVV10": {"on_each_member's_sign": {"agree": 2, "disagree": 0}, "on_each_pair's_order": {"agree": 1, "disagree": 0}, "mean_difference": -0.04, "mean_absolute_difference_as_percent_of_the_mean_size": 18.6, "mean_absolute_difference_in_changes_between_members_as_percent_of_their_mean_size": 9.3}, "ωB97M-V against r²SCAN+rVV10": {"on_each_member's_sign": {"agree": 1, "disagree": 0, "too_close_to_tell": 1}, "on_each_pair's_order": {"agree": 1, "disagree": 0}, "mean_difference": 0.085, "mean_absolute_difference_as_percent_of_the_mean_size": 39.5, "mean_absolute_difference_in_changes_between_members_as_percent_of_their_mean_size": 7.0}, "RPBE against r²SCAN+rVV10": {"on_each_member's_sign": {"agree": 1, "disagree": 1}, "on_each_pair's_order": {"agree": 1, "disagree": 0}, "mean_difference": 1.19, "mean_absolute_difference_as_percent_of_the_mean_size": 553.5, "mean_absolute_difference_in_changes_between_members_as_percent_of_their_mean_size": 37.2}}}, {"quantity": "the adsorption energy, in eV", "methods_and_checks": [{"for": ["Cl"], "about": "Plane-wave PAW DFT on slabs in the DFT code, with no zero-point terms. A learned potential proposed the structures, r²SCAN+rVV10 converged them, and any other method is a single point on those. This sort of step hasn't been checked against measurements. Where 17 of our saddles' energies from the gas were set against experiments, mostly for small molecules on silicon and metals, r²SCAN+rVV10 was off by 0.38 eV on average (70% of their mean size), and too low in 16. On the same structures the error was 0.30 eV (55%) in rev-vdW-DF2, 0.28 eV (51%) in RPBE. RPBE has no dispersion term, so can put a state that dispersion binds, as it does a large adsorbed molecule, far too high. The methods' agreement is therefore also counted without it. A value “on a cluster” is a hybrid's on the slab, corrected to the named method on a cluster that is cut from it, and so isn't independent of that hybrid's."}, {"for": ["NMe₂", "OEt"], "about": "Plane-wave PAW DFT on slabs in the DFT code, with no zero-point terms. A learned potential proposed the structures, r²SCAN+rVV10 converged them, and any other method is a single point on those. This sort of step hasn't been checked against measurements. Where 17 of our saddles' energies from the gas were set against experiments, mostly for small molecules on silicon and metals, r²SCAN+rVV10 was off by 0.38 eV on average (70% of their mean size), and too low in 16. On the same structures the error was 0.30 eV (55%) in rev-vdW-DF2, 0.28 eV (51%) in RPBE. RPBE has no dispersion term, so can put a state that dispersion binds, as it does a large adsorbed molecule, far too high. The methods' agreement is therefore also counted without it."}], "members": [{"member": "Cl", "note": "Its own record lists a doubt.", "r²SCAN+rVV10": -0.41, "CCSD(T) on a cluster": -0.49, "HSE06-D3(BJ)": -0.66, "rev-vdW-DF2": -0.39, "RPBE": 0.3, "ωB97M-V": -0.5}, {"member": "NMe₂", "note": "Its own record lists a doubt.", "r²SCAN+rVV10": -0.61, "HSE06-D3(BJ)": -0.83, "rev-vdW-DF2": -0.57, "RPBE": 0.6, "ωB97M-V": -0.79}, {"member": "OEt", "note": "Its own record lists a doubt.", "r²SCAN+rVV10": -0.59, "HSE06-D3(BJ)": -0.82, "rev-vdW-DF2": -0.54, "RPBE": 0.54, "ωB97M-V": -0.73}], "agreement": {"margin": 0.03, "all methods but CCSD(T) on a cluster and RPBE": {"on_each_member's_sign": {"agree": 3, "disagree": 0}, "on_each_pair's_order": {"agree": 2, "disagree": 0, "too_close_to_tell": 1}}, "all methods": {"on_each_member's_sign": {"agree": 0, "disagree": 3}, "on_each_pair's_order": {"agree": 0, "disagree": 3}}, "HSE06-D3(BJ) against r²SCAN+rVV10": {"on_each_member's_sign": {"agree": 3, "disagree": 0}, "on_each_pair's_order": {"agree": 2, "disagree": 0, "too_close_to_tell": 1}, "mean_difference": -0.233, "mean_absolute_difference_as_percent_of_the_mean_size": 43.5, "mean_absolute_difference_in_changes_between_members_as_percent_of_their_mean_size": 15.0}, "rev-vdW-DF2 against r²SCAN+rVV10": {"on_each_member's_sign": {"agree": 3, "disagree": 0}, "on_each_pair's_order": {"agree": 2, "disagree": 0, "too_close_to_tell": 1}, "mean_difference": 0.0367, "mean_absolute_difference_as_percent_of_the_mean_size": 6.8, "mean_absolute_difference_in_changes_between_members_as_percent_of_their_mean_size": 15.0}, "ωB97M-V against r²SCAN+rVV10": {"on_each_member's_sign": {"agree": 3, "disagree": 0}, "on_each_pair's_order": {"agree": 2, "disagree": 0, "too_close_to_tell": 1}, "mean_difference": -0.137, "mean_absolute_difference_as_percent_of_the_mean_size": 25.5, "mean_absolute_difference_in_changes_between_members_as_percent_of_their_mean_size": 45.0}, "RPBE against r²SCAN+rVV10": {"on_each_member's_sign": {"agree": 0, "disagree": 3}, "on_each_pair's_order": {"agree": 0, "disagree": 2, "too_close_to_tell": 1}, "mean_difference": 1.02, "mean_absolute_difference_as_percent_of_the_mean_size": 189.4, "mean_absolute_difference_in_changes_between_members_as_percent_of_their_mean_size": 250.0}}}, {"quantity": "the reaction energy, in eV", "methods_and_checks": [{"for": ["Cl"], "about": "Plane-wave PAW DFT on slabs in the DFT code, with no zero-point terms. A learned potential proposed the structures, r²SCAN+rVV10 converged them, and any other method is a single point on those. This sort of step hasn't been checked against measurements. Where 17 of our saddles' energies from the gas were set against experiments, mostly for small molecules on silicon and metals, r²SCAN+rVV10 was off by 0.38 eV on average (70% of their mean size), and too low in 16. On the same structures the error was 0.30 eV (55%) in rev-vdW-DF2, 0.28 eV (51%) in RPBE. RPBE has no dispersion term, so can put a state that dispersion binds, as it does a large adsorbed molecule, far too high. The methods' agreement is therefore also counted without it. A value “on a cluster” is a hybrid's on the slab, corrected to the named method on a cluster that is cut from it, and so isn't independent of that hybrid's."}, {"for": ["NMe₂", "OEt"], "about": "Plane-wave PAW DFT on slabs in the DFT code, with no zero-point terms. A learned potential proposed the structures, r²SCAN+rVV10 converged them, and any other method is a single point on those. This sort of step hasn't been checked against measurements. Where 17 of our saddles' energies from the gas were set against experiments, mostly for small molecules on silicon and metals, r²SCAN+rVV10 was off by 0.38 eV on average (70% of their mean size), and too low in 16. On the same structures the error was 0.30 eV (55%) in rev-vdW-DF2, 0.28 eV (51%) in RPBE. RPBE has no dispersion term, so can put a state that dispersion binds, as it does a large adsorbed molecule, far too high. The methods' agreement is therefore also counted without it."}], "members": [{"member": "Cl", "note": "Its own record lists a doubt.", "r²SCAN+rVV10": 0.09, "CCSD(T) on a cluster": -0.1, "HSE06-D3(BJ)": -0.25, "rev-vdW-DF2": 0.07, "RPBE": 0.74, "ωB97M-V": -0.05}, {"member": "NMe₂", "note": "Its own record lists a doubt.", "r²SCAN+rVV10": -0.67, "HSE06-D3(BJ)": -1.03, "rev-vdW-DF2": -0.69, "RPBE": -0.19, "ωB97M-V": -0.76}, {"member": "OEt", "note": "Its own record lists a doubt.", "r²SCAN+rVV10": -0.28, "HSE06-D3(BJ)": -0.64, "rev-vdW-DF2": -0.33, "RPBE": 0.11, "ωB97M-V": -0.34}], "agreement": {"margin": 0.03, "all methods but CCSD(T) on a cluster and RPBE": {"on_each_member's_sign": {"agree": 2, "disagree": 1}, "on_each_pair's_order": {"agree": 3, "disagree": 0}}, "all methods": {"on_each_member's_sign": {"agree": 1, "disagree": 2}, "on_each_pair's_order": {"agree": 3, "disagree": 0}}, "HSE06-D3(BJ) against r²SCAN+rVV10": {"on_each_member's_sign": {"agree": 2, "disagree": 1}, "on_each_pair's_order": {"agree": 3, "disagree": 0}, "mean_difference": -0.353, "mean_absolute_difference_as_percent_of_the_mean_size": 101.9, "mean_absolute_difference_in_changes_between_members_as_percent_of_their_mean_size": 2.6}, "rev-vdW-DF2 against r²SCAN+rVV10": {"on_each_member's_sign": {"agree": 3, "disagree": 0}, "on_each_pair's_order": {"agree": 3, "disagree": 0}, "mean_difference": -0.03, "mean_absolute_difference_as_percent_of_the_mean_size": 8.7, "mean_absolute_difference_in_changes_between_members_as_percent_of_their_mean_size": 3.9}, "ωB97M-V against r²SCAN+rVV10": {"on_each_member's_sign": {"agree": 2, "disagree": 1}, "on_each_pair's_order": {"agree": 3, "disagree": 0}, "mean_difference": -0.0967, "mean_absolute_difference_as_percent_of_the_mean_size": 27.9, "mean_absolute_difference_in_changes_between_members_as_percent_of_their_mean_size": 10.5}, "RPBE against r²SCAN+rVV10": {"on_each_member's_sign": {"agree": 2, "disagree": 1}, "on_each_pair's_order": {"agree": 3, "disagree": 0}, "mean_difference": 0.507, "mean_absolute_difference_as_percent_of_the_mean_size": 146.2, "mean_absolute_difference_in_changes_between_members_as_percent_of_their_mean_size": 34.2}}}]}